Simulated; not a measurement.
{"formula": "Li2PbGeSe4", "space_group": "Cm", "property": "Bader charges", "method": {"name": "r²SCAN, with Bader's analysis of the density", "program": "our DFT code", "known_error": "In our tests on over 100 crystals, our DFT code's and VASP's mean charges of an element differed by 0.01 e in the median, and by about 0.3 e at most, in perchlorates, where our DFT code's match a calculation with all the electrons."}, "notes": ["A Bader charge is not an oxidation state: in a salt it's usually smaller, and in an alloy it also counts how the atoms share the space.", "Our own script averages the atoms' charges, and gives any maximum of the density on a bond between two like atoms of a non-metal or metalloid to those atoms.", "The values leave out spin–orbit coupling.", "The remaining notes are on the crystal's structure and ground state.", "Without spin–orbit coupling, the gap in r²SCAN of a compound of Pb, Bi or Po can be far wider than the real one, as it is in PbTe and Bi₂Te₃.", "With spin–orbit coupling a gap in r²SCAN is usually too narrow, so it needn't be nearer the real one than the gap without."], "values": {"mean_charges_e": {"Li": 0.89, "Pb": 1.02, "Ge": 1.05, "Se": -0.96}, "mean_basin_volumes_Å3": {"Li": 4.0, "Pb": 27.2, "Ge": 14.9, "Se": 36.2}}, "structure": {"cell": {"a": 8.241, "b": 9.706, "c": 6.35, "beta": 129.83}, "sites": [["Li", "4b", 0, 0.2494, 0], ["Pb", "2a", 0.0315, 0, 0.5395], ["Ge", "2a", 0.4948, 0, 0.4884], ["Se", "2a", 0.1362, 0, 0.0839], ["Se", "2a", 0.5135, 0, 0.8754], ["Se", "4b", 0.1625, 0.3003, 0.5002]], "relaxed_in": "r²SCAN", "starting_structure": "a calculated one from the Open Quantum Materials Database"}, "ground_state": {"method": "r²SCAN", "program": "our DFT code", "energy_above_hull_meV_per_atom": 0, "magnetic_order": "none"}, "run_times": {"this_property": ["Our DFT code, r²SCAN single point with Bader charges (8 atoms, 192 k-points): 23 s on 4 vCPUs (AMD EPYC)."]}}